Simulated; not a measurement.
{"formula": "Mo3Pt2N", "space_group": "P4_132", "property": "Bader charges", "method": {"name": "r²SCAN, with Bader's analysis of the density", "program": "our DFT code", "known_error": "In our tests on over 100 crystals, our DFT code's and VASP's mean charges of an element differed by 0.01 e in the median, and by about 0.3 e at most, in perchlorates, where our DFT code's match a calculation with all the electrons."}, "notes": ["A Bader charge is not an oxidation state: in a salt it's usually smaller, and in an alloy it also counts how the atoms share the space.", "Our own script averages the atoms' charges, and gives any maximum of the density on a bond between two like atoms of a non-metal or metalloid to those atoms.", "Electrons between the atoms, as in an electride, count as an atom's unless the density has a maximum there.", "The values leave out spin–orbit coupling."], "structure": {"cell": {"a": 6.852}, "sites": [["Mo", "12d", 0.125, 0.2002, 0.4502], ["Pt", "8c", 0.0567, 0.0567, 0.0567], ["N", "4a", 0.375, 0.375, 0.375]], "relaxed_in": "r²SCAN", "starting_structure": "a calculated one from the Materials Project"}, "values": {"mean_charges_e": {"Mo": 1.08, "Pt": -0.87, "N": -1.48}, "mean_basin_volumes_Å3": {"Mo": 12.5, "Pt": 17.0, "N": 8.8}}, "ground_state": {"method": "r²SCAN", "program": "our DFT code", "energy_above_hull_meV_per_atom": 3, "magnetic_order": "none"}, "notes_on_the_results": {"notes": ["The remaining notes are on the crystal's structure and ground state.", "Spin–orbit coupling takes the ground state's density of states at the Fermi level from 0.22 to 0.26 per eV per atom."]}, "run_times": {"this_property": ["Our DFT code, r²SCAN single point with Bader charges (24 atoms, 250 k-points): 97 s on 4 vCPUs (AMD EPYC)."]}}